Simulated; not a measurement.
{"formula": "Na4BiInO6", "space_group": "C2", "property": "spin–orbit splittings at the band edges", "method": {"name": "r²SCAN with spin–orbit coupling", "program": "dft", "known_error": "In our tests on 11 semiconductors with no atom heavier than tellurium, r²SCAN's split-off energies were typically 5% under the measured ones (in Carrier and Wei, arXiv:cond-mat/0403409), while its gaps are usually too narrow, and its spin splittings have had only one test against measurement (Sakano et al., arXiv:1205.3005)."}, "notes": ["The bands, and so the gap, were made self-consistent with spin–orbit coupling, with no atom moved.", "Coordinates of k are in the reciprocal axes of the conventional cell.", "The remaining notes are on the crystal's structure and ground state.", "The gap of an oxide of Zn, Cd, In or tetravalent Sn in r²SCAN is often half the real one."], "structure": {"cell": {"a": 5.667, "b": 9.795, "c": 5.787, "beta": 109.36}, "sites": [["Na", "2a", 0, 0, 0], ["Na", "2a", 0, 0.3178, 0], ["Na", "2a", 0, 0.6609, 0], ["Na", "2b", 0, 0.1593, 0.5], ["Bi", "2b", 0, 0.492, 0.5], ["In", "2b", 0, 0.8265, 0.5], ["O", "4c", 0.2113, 0.6548, 0.7197], ["O", "4c", 0.2369, 0.4804, 0.2826], ["O", "4c", 0.2486, 0.3431, 0.7199]], "relaxed_in": "r²SCAN", "starting_structure": "a guess, made by putting other elements into another crystal's structure, and relaxing or resizing it with learned potentials"}, "values": {"r²SCAN_gap_without_the_coupling_eV": 2.08, "r²SCAN_gap_with_the_coupling_eV": 2.1, "valence_top_at": "near k = (0.33, 1, −0.33)", "conduction_bottom_at": "Γ", "valence_spin_splitting_meV": 9, "conduction_spin_splitting_meV": 0, "conduction_spin_splitting_coefficient_α_eV_Å": "under 0.05"}, "ground_state": {"method": "r²SCAN", "program": "dft", "energy_above_hull_meV_per_atom": 0, "magnetic_order": "none"}, "notes_on_the_results": {"notes": ["Without the coupling, neither edge is a threefold level that lies clear of the other bands, so no split-off energy is given.", "Spins at the valence edge: the band's two branches lie 9.5 meV apart. The edge is a valley away from the k-points at which time reversal makes them meet, so it has no linear coefficient.", "Spins at the conduction edge: the band's two branches lie within 1 meV of each other. Near Γ they have no splitting that is linear in k, or one with a coefficient under 0.05 eV Å."]}, "run_times": {"this_property": ["r²SCAN+SOC single point with band energies (12 atoms, 63 k-points, with a search for the band edges over many further k-points): 19 s on 16 vCPUs (AMD EPYC)."]}}